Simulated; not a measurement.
{"material": "amorphous Zn₇₇Sn₂₃ oxide", "nominal_atomic_percent": {"O": 55.16, "Sn": 10.31, "Zn": 34.53}, "how_its_cells_were_made": "The learned potential PET-MAD-S 1.6 cooled 6 melts of about 99 atoms (starting temperature 3300 to 3500 K) at 72 to 77 K/ps, with its pressure corrected to DFT's, to 45% of their starting temperature, and then to 300 K in a few ps. VASP, in r²SCAN+rVV10 without spin, then relaxed each glass's atoms and volume at 0 K. Springs kept the hot anions from pairing. So fast a quench leaves more disorder than a real glass has, and the composition may really crystallise or unmix.", "cell": "Number 4 of 6. One cell's values scatter about the glass's.", "atoms_in_the_cell": {"O": 57, "Sn": 11, "Zn": 35}, "structure": {"method": "A learned potential's quench, last relaxed in r²SCAN+rVV10 by our DFT code.", "cubic_cell_side_angstrom": 10.857, "positions_angstrom": {"O": [[7.24, 9.82, 5.0], [4.65, 10.57, 6.63], [8.22, 8.12, 1.99], [8.34, 6.93, 10.22], [2.6, 9.96, 9.48], [4.33, 8.37, 8.38], [10.8, 8.68, 10.01], [1.94, 4.21, 0.54], [9.09, 1.26, 3.58], [5.36, 4.63, 7.36], [10.66, 6.24, 1.21], [10.12, 3.86, 10.49], [6.33, 10.71, 2.12], [1.65, 8.22, 6.95], [6.51, 7.1, 8.57], [6.73, 2.21, 6.46], [9.75, 2.88, 7.79], [2.26, 0.96, 0.35], [3.46, 2.66, 2.88], [5.38, 0.01, 9.52], [3.48, 8.34, 4.76], [8.79, 3.69, 4.99], [1.02, 4.67, 3.35], [2.05, 0.42, 6.9], [3.11, 5.52, 5.12], [4.5, 2.25, 8.63], [7.19, 10.2, 7.81], [8.69, 6.71, 4.35], [9.0, 4.46, 2.18], [0.14, 6.01, 8.81], [0.35, 2.32, 2.11], [10.48, 10.19, 1.31], [6.01, 5.03, 4.38], [5.77, 8.12, 3.42], [2.59, 6.64, 10.43], [5.57, 7.37, 5.91], [3.52, 6.25, 2.54], [9.48, 8.17, 7.01], [7.24, 2.53, 9.14], [10.77, 0.9, 9.3], [6.46, 2.22, 3.55], [3.06, 5.57, 7.92], [1.72, 3.24, 8.18], [4.35, 0.17, 4.03], [1.39, 10.69, 4.15], [5.16, 1.77, 0.6], [3.78, 2.75, 5.65], [5.28, 4.96, 10.76], [8.26, 5.28, 7.24], [5.36, 8.09, 0.08], [0.21, 5.62, 6.0], [2.01, 9.0, 1.09], [0.64, 7.91, 3.93], [0.82, 2.53, 5.46], [8.46, 1.57, 0.51], [7.56, 9.67, 10.55], [9.85, 0.59, 6.33]], "Sn": [[4.94, 1.36, 2.54], [0.58, 1.66, 7.39], [0.99, 10.38, 10.63], [4.83, 6.59, 7.58], [5.88, 0.91, 7.74], [6.19, 9.03, 9.24], [5.16, 9.41, 5.02], [4.64, 6.54, 4.18], [3.55, 3.6, 7.45], [0.09, 4.21, 1.55], [9.25, 2.26, 9.71]], "Zn": [[8.69, 9.9, 6.64], [9.81, 1.05, 1.77], [1.71, 9.08, 5.2], [8.68, 2.12, 6.07], [2.6, 3.76, 4.26], [7.72, 8.27, 3.91], [2.21, 2.45, 1.44], [10.23, 7.28, 5.35], [5.61, 3.25, 5.02], [1.78, 6.48, 3.38], [8.39, 7.01, 8.13], [6.51, 6.36, 10.55], [8.98, 6.38, 2.38], [1.0, 9.49, 2.65], [10.19, 4.79, 7.51], [7.71, 5.36, 5.3], [6.35, 8.79, 1.58], [5.67, 3.2, 10.27], [2.92, 0.9, 5.2], [3.44, 8.38, 10.43], [6.83, 0.54, 0.27], [9.14, 8.75, 0.33], [1.07, 7.43, 0.44], [3.71, 0.83, 10.03], [7.45, 0.36, 3.67], [9.74, 5.74, 10.29], [2.98, 9.66, 7.62], [1.93, 6.35, 6.45], [10.67, 4.13, 4.79], [7.11, 3.86, 7.73], [3.6, 5.45, 0.8], [1.72, 5.04, 9.54], [10.81, 1.05, 4.45], [0.24, 7.97, 8.25], [8.18, 3.11, 3.19]]}}, "density": {"method": "The volume that VASP's r²SCAN+rVV10 gave after the learned potential's quench.", "known_error": "It was 4% from the measured density (root mean square) in 45 oxide glasses and dense films.", "g_per_cm3": 5.85}, "thermal_conductivity": {"method": "Calculated by the harmonic theory of Allen and Feldman, in r²SCAN+rVV10 without spin, by our plane-wave PAW DFT code. That relaxed the cell's atoms again at its volume, to 0.003 eV/Å, and found its force constants by perturbation theory, at 500 eV and Γ. They were interpolated to 4×4×4 wavevectors, with the long-ranged forces of the Born charges. A mode's diffusivity sums its couplings to the others by the heat flux, and we gave that sum's delta function a Gaussian's standard deviation of 0.93 meV, which is four spacings of the lower half of the modes. The modes have Bose–Einstein statistics, and the structure is frozen at every temperature. Anharmonicity, the long free paths of sound waves, any electrons' heat and a film's interfaces are left out.", "known_error": "It usually reads low, and it failed its check on films. For about 55 bulk oxide glasses at room temperature, it gave a median 0.8 of the measured value, and 0.65 to 1.1 for eight in ten. About a quarter of those were measured as diffusivities, which we multiplied by our own heat capacities. For 19 oxide and nitride films the median was 0.8 too, but that range was 0.5 to 1.6, and it predicted the changes between one laboratory's films no better than assuming none. In–Zn and In–Ga–Zn oxides read 0.45 to 0.75, and no oxide of Hf or Zr could be checked. Other temperatures are nearly unchecked, and the cold values can be much lower still, as Si₃N₄'s was at 100 K.", "at_300_k_w_per_m_k": 0.785, "along_x_y_and_z_at_300_k_w_per_m_k": [0.783, 0.816, 0.756], "by_temperature_w_per_m_k": {"100 K": 0.467, "150 K": 0.599, "200 K": 0.686, "250 K": 0.745, "300 K": 0.785, "400 K": 0.833, "500 K": 0.859, "600 K": 0.874}}, "dielectric_response": {"method": "Perturbation theory in r²SCAN+rVV10 by our DFT code, on a shifted 2×2×2 mesh, with the ions' part from the harmonic modes at Γ. One soft mode can dominate that part in a cell.", "known_error": "These weren't themselves checked against measurements. In 356 oxide cells both constants were a median 2% above those of a method in VASP, whose static constant erred by about 25% against measured oxides. That one was 1.6 to 1.8 times too high for five of nine films with much La or Zr, and only 0.4 to 0.6 of the four highest measured constants, those of Nb₂O₅, SrTa₂O₆, LaLuO₃ and a bismuth borate.", "electronic_dielectric_constant": 4.25, "static_dielectric_constant": 13.6, "mean_born_charges_e": {"O": -2.05, "Sn": 3.87, "Zn": 2.13}}, "run_times": ["r²SCAN+rVV10 relaxation, perturbation theory with a field and Allen–Feldman sums in our DFT code (103 atoms): 531 s on 16 vCPUs (AMD EPYC)."]}